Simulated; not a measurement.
{"material": "amorphous P₅Se₆₈S₂₇", "nominal_atomic_percent": {"P": 5.0, "S": 27.0, "Se": 68.0}, "how_its_cells_were_made": "A learned potential (a NEP) cooled 6 melts of about 100 atoms (starting temperature 1200 K) at 0.7 K/ps, under 0.3 GPa, and another, PET-MAD, annealed them. VASP, in r²SCAN+rVV10 without spin, then relaxed each glass's atoms and volume at 0 K. The melts were cooled under a load, which was chosen to bring six trial glasses near their measured densities. So fast a quench leaves more disorder than a real glass has, and the composition may really crystallise or unmix.", "cell": "Number 2 of 6. One cell's values scatter about the glass's.", "atoms_in_the_cell": {"P": 6, "S": 27, "Se": 69}, "structure": {"method": "A learned potential's quench, last relaxed in r²SCAN+rVV10 by our DFT code.", "cubic_cell_side_angstrom": 14.552, "positions_angstrom": {"P": [[14.41, 4.01, 0.13], [13.32, 10.71, 11.05], [13.38, 11.24, 0.7], [6.17, 1.36, 8.23], [6.16, 11.96, 4.92], [1.64, 12.49, 13.69]], "S": [[11.17, 8.65, 4.9], [8.05, 1.77, 7.24], [7.69, 6.96, 1.38], [2.61, 10.97, 10.73], [11.78, 3.12, 7.66], [7.78, 3.78, 6.96], [12.83, 9.38, 1.66], [6.58, 10.74, 0.22], [6.44, 13.78, 8.06], [4.99, 2.0, 0.95], [0.03, 5.96, 0.95], [13.48, 2.99, 1.8], [6.54, 7.58, 2.88], [11.86, 10.1, 12.53], [5.65, 0.46, 4.54], [6.59, 10.59, 11.64], [2.45, 13.45, 0.82], [10.05, 13.4, 7.57], [4.2, 3.41, 2.29], [7.76, 1.76, 2.91], [6.23, 10.82, 3.36], [7.09, 9.34, 10.11], [11.93, 11.7, 13.81], [13.57, 12.8, 1.82], [12.31, 1.79, 6.17], [10.98, 8.8, 1.0], [6.56, 9.31, 13.35]], "Se": [[7.94, 7.8, 4.74], [0.74, 11.1, 7.67], [10.2, 12.4, 9.47], [2.08, 13.01, 7.65], [3.14, 7.93, 3.18], [0.73, 10.48, 14.25], [2.17, 2.97, 9.46], [12.54, 2.08, 12.71], [6.53, 1.67, 10.53], [0.81, 6.74, 9.24], [1.31, 9.36, 3.36], [13.16, 11.87, 7.14], [13.24, 1.78, 10.53], [3.61, 9.13, 10.1], [13.42, 7.15, 10.46], [7.6, 4.67, 1.53], [11.38, 12.77, 4.29], [7.43, 6.39, 11.82], [1.47, 2.08, 6.26], [3.12, 0.88, 9.99], [8.78, 3.29, 12.85], [9.81, 2.08, 3.86], [7.52, 13.81, 5.03], [9.26, 9.14, 10.12], [4.34, 13.32, 5.29], [5.11, 4.65, 9.53], [7.51, 0.09, 14.24], [12.59, 9.15, 9.53], [4.33, 4.21, 5.99], [1.46, 13.8, 9.87], [13.48, 11.76, 4.77], [9.89, 4.28, 4.57], [1.11, 6.78, 13.72], [2.4, 11.41, 3.84], [5.4, 13.04, 9.85], [12.61, 4.37, 13.27], [7.38, 5.14, 9.75], [14.15, 0.75, 6.79], [3.63, 1.68, 13.85], [6.55, 4.26, 5.18], [6.33, 8.51, 6.24], [9.38, 1.04, 13.16], [11.13, 1.94, 9.39], [2.12, 1.1, 4.2], [8.13, 14.34, 1.96], [3.53, 11.75, 12.64], [6.67, 10.79, 6.83], [4.26, 5.85, 7.65], [9.46, 9.94, 2.13], [7.04, 14.04, 11.22], [9.54, 7.2, 11.65], [12.5, 12.65, 10.24], [3.93, 3.7, 12.56], [10.31, 8.68, 6.97], [3.9, 8.4, 1.0], [13.23, 8.27, 5.47], [3.67, 11.97, 1.94], [13.24, 4.49, 3.4], [10.66, 6.39, 7.3], [12.95, 6.17, 6.6], [2.11, 2.85, 2.62], [9.88, 11.9, 5.85], [0.44, 13.96, 12.77], [3.36, 6.48, 14.33], [1.82, 3.87, 11.64], [11.18, 5.49, 2.98], [8.67, 11.46, 0.52], [9.56, 4.24, 0.34], [2.53, 7.17, 10.81]]}}, "density": {"method": "The volume that VASP's r²SCAN+rVV10 gave after the learned potential's quench.", "known_error": "It was about 4% under the measured density in 32 chalcogenide glasses and films.", "g_per_cm3": 3.5}, "thermal_conductivity": {"method": "Calculated by the harmonic theory of Allen and Feldman, in r²SCAN+rVV10 without spin, by our plane-wave PAW DFT code. That relaxed the cell's atoms again at its volume, to 0.003 eV/Å, and found its force constants by perturbation theory, at 300 eV and Γ. They were interpolated to 4×4×4 wavevectors, with the long-ranged forces of the Born charges. A mode's diffusivity sums its couplings to the others by the heat flux, and we gave that sum's delta function a Gaussian's standard deviation of 0.4 meV, which is four spacings of the lower half of the modes. The modes have Bose–Einstein statistics, and the structure is frozen at every temperature. Anharmonicity, the long free paths of sound waves, any electrons' heat and a film's interfaces are left out.", "known_error": "It usually reads low, and it failed its check on changes. For about 35 chalcogenide glasses and films at room temperature, it gave a median of about 0.75 of the measured value, and 0.6 to 1.15 for eight in ten. Most bulk selenides read about 0.7, as did Ge₂Sb₂Te₅, the best-measured film, while one laboratory's films and two Te-rich glasses mostly read high. It followed the changes among bulk Ge–Ga–Se glasses, but among like tellurides it did worse than assuming none. Other temperatures are unchecked, and many such glasses soften or crystallise below 600 K.", "at_300_k_w_per_m_k": 0.123, "along_x_y_and_z_at_300_k_w_per_m_k": [0.112, 0.115, 0.143], "by_temperature_w_per_m_k": {"100 K": 0.115, "150 K": 0.12, "200 K": 0.122, "250 K": 0.123, "300 K": 0.123, "400 K": 0.124, "500 K": 0.124, "600 K": 0.124}}, "dielectric_response": {"method": "Perturbation theory in r²SCAN+rVV10 by our DFT code, on one shifted k-point, with the ions' part from the harmonic modes at Γ. One soft mode can dominate that part in a cell.", "known_error": "These weren't checked against measurements, and defect levels in a quenched cell's gap can inflate them. In 99 chalcogenide cells the electronic constant was a median 6% above that of a method in VASP, and the static one 9%.", "electronic_dielectric_constant": 6.36, "static_dielectric_constant": 7.71, "mean_born_charges_e": {"P": 1.78, "S": -0.37, "Se": -0.01}}, "run_times": ["r²SCAN+rVV10 relaxation, perturbation theory with a field and Allen–Feldman sums in our DFT code (102 atoms): 1,090 s on 16 vCPUs (AMD EPYC)."]}